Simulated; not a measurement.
{"formula": "RhPb", "space_group": "P6/mmm", "property": "relaxed structure and ground state", "method": {"name": "AM05", "program": "VASP 6.6.1", "in_general": "The crystal is relaxed with density functional theory in VASP, a plane-wave PAW code, using AM05, a GGA functional, with spin. DFT starts from a learned potential's guess (PET-MAD or PET-OMat) where that lies near the starting structure, and from the starting structure too where the guess goes far. A few collinear magnetic orders are tried wherever a moment survives, and the relaxation keeps the starting symmetry unless such an order lowers it. All this is at 0 K, for perfectly ordered crystals, without zero-point energy, spin–orbit coupling, a Hubbard U or long-range dispersion forces. VASP gives the energies, forces and stresses, and our own optimiser moves the atoms and the cell, with the stress corrected for the finite cutoff."}, "values": {"volume_Å3_per_atom": 20.54, "density_g_per_cm3": 12.53, "formation_energy_eV_per_atom": -0.054, "band_gap_eV": 0.0, "magnetic_order": "none"}, "structure": {"cell": {"a": 5.654, "c": 4.451}, "sites": [["Rh", "3f", 0.5, 0, 0], ["Pb", "1a", 0, 0, 0], ["Pb", "2d", "1/3", "2/3", 0.5]], "relaxed_in": "AM05", "starting_structure": "a measured one from the Crystallography Open Database", "before_relaxation": {"space_group": "P6/mmm", "cell": {"a": 5.678, "c": 4.428}, "sites": [["Rh", "3f", 0.5, 0, 0], ["Pb", "1a", 0, 0, 0], ["Pb", "2d", "1/3", "2/3", 0.5]]}}, "measured": ["Measured at an unlisted temperature: a = 5.678 Å and c = 4.428 Å (Zeitschrift für Metallkunde 63, 751, 1972; COD 1537877). The relaxed volume is 0.3% smaller."], "notes_on_the_results": {"notes": ["Relaxed RhPb: space group P6/mmm, 6 atoms in the primitive cell, 20.54 Å³ per atom, 12.53 g/cm³", "Neighbours: Rh has 6 Pb (4 at 2.76 and 2 at 2.83 Å) and 4 Rh at 2.83 Å. Pb1 has 6 Rh at 2.83 Å. Pb2 has 6 Rh at 2.76 Å and 3 Pb at 3.26 Å.", "Formation energy: −0.054 eV per atom, from fcc Rh (space group Fm-3m) and fcc Pb (space group Fm-3m).", "Magnetism: no moments. No lower state came from starting with parallel spins.", "Band gap (AM05): none, so it is a metal. The density of states at the Fermi level, averaged over about 0.1 eV, is 0.34 per eV per atom."]}, "run_times": {"this_calculation": ["VASP, AM05 single point, 4 runs (6 atoms): from 28 s (252 k-points, light settings) to 56 s (252 k-points, spin-polarised, light settings) on 16 vCPUs (AMD EPYC), summing to 2.7 min.", "The learned potential PET-OMat, finite-difference Hessian to precondition DFT's relaxation, 2 runs (6 atoms): 8 to 9 s each on 4 vCPUs (AMD EPYC).", "VASP, AM05 relaxation, 2 runs (6 atoms, 3 steps): 99 s (441 k-points) and 1.8 min (189 k-points) on 16 vCPUs (AMD EPYC).", "VASP, AM05 single point with band energies (6 atoms, 441 k-points, bands at 106 k-points): 99 s on 16 vCPUs (AMD EPYC).", "Together these used 2.1 vCPU-hours."]}}